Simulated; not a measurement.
{"material": "amorphous La₇₁Ti₁₅Y₁₄ oxide", "family": "amorphous high-κ oxides", "design": {"base": "La", "second": "Ti", "second_percent": 15, "third": "Y", "third_percent": 14, "fourth": null, "fourth_percent": 0, "nitrogen": 0}, "nominal_atomic_percent": {"La": 27.57, "O": 61.17, "Ti": 5.83, "Y": 5.44}, "method": "One cell of this glass, which learned potentials quenched from the melt and DFT then relaxed. One cell's values scatter about the glass's. Springs kept the hot anions from pairing. So fast a quench leaves more disorder than a real glass has, and the composition may really crystallise or unmix. VASP then calculated the cells in r²SCAN+rVV10 at one k-point, without spin. A cell counts as relaxed if no force is over 0.15 eV/Å. A learned potential proposes how the ions follow a strain or a field, and directions in which it slides are pinned. That can leave one cell's modulus a fifth too high. The moduli are Voigt's averages, an upper bound. Neighbours are counted within 1.32 times the cation's usual distance to its three nearest anions, and their means are over the cations. The mean bond length averages each kind of bond's median. The formation energy is from the elements' crystals and molecules, whose runs had their own cutoff and k-meshes, with no correction. The electrons' responses are plain r²SCAN's. The spectrum is of independent electrons on a finer mesh, with the empty bands raised by HSE06's shift. Tauc's line is fitted where α is 30,000 to 200,000 per cm, and no gap is given where it ends well below the cells' lowest transitions. The index is at 633 nm, from ε∞ in a finite field, with that spectrum's dispersion.", "check_against_measurements": {"summary": "Against measurements on dense films and bulk glasses of oxides and oxynitrides, this method's mean error, and its root-mean-square error in a change, were: density 1% low and 5% (45 cases); Young's modulus 18% low and 21% (29 cases); index 1% high and 3% (34 cases); dielectric constant κ 3% low and 37% (76 cases); Tauc gap 13% low and 23% (31 cases, and 1 with no value). Over amorphous materials of all sorts, they were 1% high and 2% for 50 bond lengths, and 1% high and 13% for 53 coordination numbers. No formation energy or thermal conductivity was compared.", "properties": {"density": {"bar": "met", "least_change_taken_as_resolved": "12%"}, "Young's modulus": {"bar": "missed, with an error in a change of 21% (23% among films), against a bar of 11% and 64% for predicting no change", "least_change_taken_as_resolved": "26%"}, "refractive index": {"bar": "missed, with an error in a change of 4.1% among films, against a bar of 3.5% and 19% for predicting no change", "least_change_taken_as_resolved": "7%"}, "dielectric constant κ": {"bar": "missed, with an error in a change of 37% (45% among films), against a bar of 15% and 90% for predicting no change", "least_change_taken_as_resolved": "57%"}, "Tauc gap": {"bar": "missed, with an error in a change of 23%, against a bar of 9% and 39% for predicting no change", "least_change_taken_as_resolved": "26%"}, "mean bond length": {"bar": "missed, with an error in a change of 2.7% among films, against a bar of 2% and 22% for predicting no change", "least_change_taken_as_resolved": "4%"}, "mean coordination number": {"bar": "missed, with an error in a change of 13% (15% among films), against a bar of 10% and 69% for predicting no change", "least_change_taken_as_resolved": "17%"}}}, "known_limit": "In the comparison with measurements, five of nine films with much La or Zr had a calculated κ of 1.6 to 1.8 times the measured one, though two of LaLuO₃ had a third too little. So a rise in κ that comes from adding either may not be real.", "atoms_in_the_cell": {"La": 28, "O": 61, "Ti": 5, "Y": 6}, "density_g_per_cm3": 5.846, "youngs_modulus_gpa": 81.992, "mean_coordination": 6.179, "mean_bond_length_angstrom": 2.384, "formation_energy_ev_per_atom": -3.683, "static_dielectric_constant": 24.485, "refractive_index": 2.076, "tauc_gap_ev": 4.781, "bulk_modulus_gpa": 75.334, "shear_modulus_gpa": 31.09, "electronic_dielectric_constant": 4.17, "hse06_gap_between_levels_at_gamma_ev": 4.853, "failures": [], "structure_from_the_learned_potential": {"cubic_cell_side_angstrom": 11.672, "positions_angstrom": {"La": [[8.761, 0.147, 9.011], [3.951, 6.669, 0.16], [3.149, 3.258, 8.73], [7.282, 5.22, 11.395], [7.31, 4.497, 3.069], [6.746, 2.338, 5.861], [10.165, 3.676, 8.517], [5.632, 6.592, 8.167], [0.997, 0.55, 2.493], [1.222, 0.457, 6.358], [4.694, 0.305, 3.895], [2.68, 8.87, 8.997], [6.09, 9.49, 10.671], [10.742, 3.324, 4.046], [8.813, 5.897, 6.077], [0.885, 5.778, 6.269], [10.864, 8.447, 3.965], [7.129, 9.547, 6.519], [3.281, 8.88, 5.313], [9.054, 11.295, 4.028], [11.274, 9.409, 7.316], [4.548, 11.649, 7.873], [0.697, 0.48, 9.992], [6.807, 1.171, 1.338], [0.427, 8.912, 0.262], [6.877, 8.414, 2.771], [0.979, 3.977, 0.0], [9.81, 2.296, 0.529]], "O": [[8.078, 2.086, 7.821], [3.066, 1.859, 2.749], [5.171, 9.597, 3.896], [3.913, 7.125, 3.453], [9.579, 1.453, 2.845], [10.063, 6.032, 8.532], [2.291, 2.278, 10.848], [7.858, 10.646, 1.966], [10.29, 4.785, 0.389], [6.692, 10.873, 8.659], [7.594, 7.421, 7.392], [4.076, 6.54, 6.22], [2.058, 10.052, 6.98], [1.747, 6.981, 10.527], [11.115, 10.511, 5.157], [10.721, 4.326, 6.253], [4.94, 11.328, 1.398], [10.84, 11.543, 0.112], [7.854, 3.397, 1.191], [0.789, 1.803, 4.565], [3.737, 1.228, 5.741], [10.768, 7.43, 10.637], [5.333, 2.256, 8.172], [7.081, 7.249, 10.144], [4.075, 10.802, 10.027], [8.42, 9.004, 4.458], [0.709, 4.716, 9.284], [8.327, 3.619, 4.933], [1.341, 7.598, 4.636], [10.418, 9.852, 2.013], [4.848, 9.277, 7.131], [7.052, 0.091, 5.364], [4.518, 7.828, 9.858], [2.433, 1.126, 8.333], [6.584, 6.419, 4.463], [2.321, 3.879, 6.762], [2.592, 10.676, 3.739], [6.052, 2.318, 3.285], [5.27, 8.473, 0.95], [5.074, 2.259, 0.281], [0.921, 7.439, 8.031], [11.003, 2.376, 10.203], [5.498, 4.631, 9.627], [10.554, 7.384, 5.962], [6.942, 4.55, 7.338], [9.717, 5.383, 3.291], [2.368, 8.014, 1.314], [2.685, 4.939, 1.3], [4.445, 4.344, 4.12], [1.195, 4.686, 4.137], [8.738, 9.513, 11.001], [2.094, 10.957, 0.801], [11.134, 0.203, 7.989], [5.591, 5.262, 1.335], [8.33, 0.49, 11.38], [0.197, 2.614, 1.672], [0.743, 9.799, 9.757], [11.508, 7.061, 1.955], [8.12, 3.609, 9.935], [9.12, 9.661, 8.021], [8.306, 6.719, 1.442]], "Ti": [[6.717, 3.428, 8.74], [9.266, 10.63, 0.635], [9.993, 6.058, 1.615], [0.26, 6.516, 9.496], [4.778, 6.069, 4.616]], "Y": [[2.649, 3.074, 4.752], [4.302, 3.505, 1.873], [3.621, 9.626, 2.003], [1.831, 6.384, 2.847], [8.964, 7.826, 9.342], [3.649, 0.641, 11.604]]}}, "structure_relaxed_by_dft": {"cubic_cell_side_angstrom": 11.7, "positions_angstrom": {"La": [[8.811, 0.141, 9.061], [3.964, 6.701, 0.171], [3.16, 3.261, 8.754], [7.3, 5.222, 11.445], [7.281, 4.466, 3.105], [6.765, 2.327, 5.912], [10.167, 3.694, 8.541], [5.659, 6.586, 8.192], [0.931, 0.554, 2.534], [1.243, 0.472, 6.398], [4.698, 0.313, 3.895], [2.705, 8.912, 9.01], [6.112, 9.496, 10.697], [10.78, 3.337, 4.071], [8.845, 5.924, 6.087], [0.879, 5.785, 6.282], [10.888, 8.485, 3.975], [7.157, 9.576, 6.544], [3.284, 8.907, 5.306], [9.057, 11.341, 4.041], [11.313, 9.429, 7.335], [4.597, 11.684, 7.904], [0.699, 0.5, 10.032], [6.77, 1.192, 1.276], [0.397, 8.951, 0.249], [6.879, 8.434, 2.786], [0.969, 4.031, 11.672], [9.86, 2.272, 0.549]], "O": [[8.106, 2.085, 7.869], [3.078, 1.872, 2.786], [5.171, 9.625, 3.879], [3.904, 7.132, 3.464], [9.884, 1.337, 2.846], [10.05, 6.03, 8.528], [2.291, 2.328, 10.864], [7.867, 10.709, 1.978], [10.305, 4.788, 0.476], [6.728, 10.884, 8.702], [7.607, 7.45, 7.411], [4.095, 6.571, 6.23], [2.055, 10.073, 6.979], [1.764, 6.96, 10.547], [11.115, 10.546, 5.155], [10.742, 4.325, 6.262], [4.925, 11.367, 1.367], [10.83, 11.532, 0.042], [7.9, 3.371, 1.245], [0.805, 1.827, 4.61], [3.79, 1.245, 5.76], [10.813, 7.486, 10.59], [5.357, 2.257, 8.216], [7.103, 7.225, 10.168], [4.095, 10.819, 10.057], [8.445, 9.041, 4.443], [0.695, 4.733, 9.274], [8.37, 3.509, 4.907], [1.338, 7.62, 4.64], [10.445, 9.862, 1.993], [4.867, 9.337, 7.113], [7.042, 0.086, 5.406], [4.535, 7.843, 9.878], [2.467, 1.105, 8.373], [6.587, 6.442, 4.457], [2.329, 3.883, 6.78], [2.575, 10.702, 3.737], [6.055, 2.294, 3.255], [5.271, 8.51, 0.957], [5.04, 2.277, 0.251], [0.95, 7.462, 8.034], [11.013, 2.395, 10.239], [5.508, 4.638, 9.646], [10.572, 7.411, 5.985], [6.983, 4.56, 7.362], [9.721, 5.416, 3.371], [2.35, 8.056, 1.316], [2.679, 4.972, 1.29], [4.488, 4.349, 4.134], [1.228, 4.702, 4.14], [8.714, 9.514, 11.043], [2.058, 11.015, 0.789], [11.174, 0.232, 8.011], [5.593, 5.244, 1.338], [8.336, 0.482, 11.409], [0.266, 2.624, 1.618], [0.773, 9.841, 9.768], [11.516, 7.082, 1.97], [8.136, 3.63, 9.977], [9.17, 9.685, 8.055], [8.309, 6.729, 1.478]], "Ti": [[6.738, 3.437, 8.774], [9.259, 10.64, 0.639], [9.993, 6.07, 1.688], [0.297, 6.54, 9.5], [4.783, 6.083, 4.625]], "Y": [[2.672, 3.085, 4.77], [4.263, 3.507, 1.861], [3.602, 9.679, 1.99], [1.823, 6.412, 2.848], [8.977, 7.832, 9.345], [3.626, 0.644, 11.614]]}}, "run_times": ["melt and quench on the learned potential PET-MAD-S 1.6 (with VASP's single points, to correct its pressure), 6 runs (98 to 103 atoms): 5,038 to 8,353 s each on 4 vCPUs (AMD EPYC, Intel Xeon).", "r²SCAN+rVV10 relaxation in VASP, 6 runs (98 to 103 atoms): 620 to 3,393 s each on 16 vCPUs (AMD EPYC, Intel Xeon).", "r²SCAN response to a field in VASP, 4 runs (98 to 103 atoms): 2,394 to 4,743 s each on 16 vCPUs (AMD EPYC, Intel Xeon).", "r²SCAN+rVV10 force constants in VASP, 4 runs (98 to 103 atoms): 1,787 to 4,507 s each on 16 vCPUs (AMD EPYC, Intel Xeon).", "r²SCAN+rVV10 elastic constants in VASP, 6 runs (98 to 103 atoms): 1,808 to 3,738 s each on 16 vCPUs (AMD EPYC, Intel Xeon).", "HSE06 levels in VASP, 4 runs (98 to 103 atoms): 411 to 1,087 s each on 16 vCPUs (AMD EPYC, Intel Xeon).", "r²SCAN optical spectrum in VASP, 4 runs (98 to 103 atoms): 1,030 to 2,416 s each on 16 vCPUs (AMD EPYC, Intel Xeon)."]}